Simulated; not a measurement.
{"formula": "BiTeI", "space_group": "P6_3mc", "property": "orbital make-up of the electronic states", "method": {"name": "r²SCAN+rVV10, with Löwdin's projections of the states", "program": "our DFT code", "known_error": "In our tests on 61 crystals, our DFT code and VASP agreed within 0.05 eV on a centre and 1 point on a share nine times in ten, but another choice of orbitals often changes a share by 10 to 60% of itself, and typically moves a centre by 0.1 eV, or by 0.3 for an early metal's d and 0.7 for a metal's p."}, "notes": ["Our DFT code projects the states on free atoms' orbitals, made orthogonal by Löwdin's method, and our own script averages over energy, so counts and shares are approximate.", "A shell's centre is the mean energy of the middle 80% of its filled states, over all its element's atoms, and its marks are the means around their 10% and 90% points. Its count includes its share of the bonds, so a formally empty shell has one too.", "Energies are from the valence-band top, and states are counted down to −17 eV. A shell may have gaps between its marks, so its centre is a mean and needn't be a level. Weight in a distant band can pull a mark far out, and the centre too.", "The shares of the highest filled and the lowest empty state are means over any states that are degenerate with them. Those within 0.3 eV can differ, since a flatter band nearby can outweigh that state.", "The rest of the states lies in shells that aren't named, such as most elements' outer s, or in no orbital, as between the atoms.", "These states are calculated without spin–orbit coupling, which would split Bi 6p, I 5p and Te 5p, and could mix or swap the make-up of the band edges.", "The remaining notes are on the crystal's structure and ground state.", "The ground state's two gaps alone don't show whether spin–orbit coupling has inverted the bands.", "Without spin–orbit coupling, the gap in r²SCAN+rVV10 of a compound of Pb, Bi or Po can be far wider than the real one, as it is in PbTe and Bi₂Te₃.", "With spin–orbit coupling a gap in r²SCAN+rVV10 is usually too narrow, unless the bands are inverted, so it needn't be nearer the real one than the gap without."], "values": {"filled_shells": {"Bi 6s": {"electrons_per_atom": 2.0, "centre_eV": -10.49, "lower_mark_eV": -12.8, "upper_mark_eV": -4.5}, "Bi 6p": {"electrons_per_atom": 2.5, "centre_eV": null, "lower_mark_eV": null, "upper_mark_eV": -1.5}, "Te 5s": {"electrons_per_atom": 1.9, "centre_eV": -10.38, "lower_mark_eV": -12.1, "upper_mark_eV": -7.4}, "Te 5p": {"electrons_per_atom": 4.3, "centre_eV": -1.91, "lower_mark_eV": -4.5, "upper_mark_eV": -0.6}, "I 5p": {"electrons_per_atom": 5.3, "centre_eV": -2.05, "lower_mark_eV": -3.7, "upper_mark_eV": -0.8}}, "shares_within_0.3_eV_of_the_valence_band_top_percent": {"Te 5p": 58, "I 5p": 26, "Bi 6s": 9, "Bi 6p": 5, "Te 5s": 1, "the rest": 2}, "shares_within_0.3_eV_of_the_conduction_band_bottom_percent": {"Bi 6p": 68, "I 5p": 9, "Te 5p": 9, "Te 5s": 7, "the rest": 7}, "shares_of_the_highest_filled_state_percent": {"Te 5p": 66, "I 5p": 20, "Bi 6s": 11, "the rest": 3}, "shares_of_the_lowest_empty_state_percent": {"Bi 6p": 72, "Te 5s": 10, "I 5p": 9, "Te 5p": 1, "the rest": 8}}, "structure": {"cell": {"a": 4.354, "c": 14.067}, "sites": [["Bi", "2b", "1/3", "2/3", 0], ["Te", "2b", "1/3", "2/3", 0.3788], ["I", "2a", 0, 0, 0.1494]], "relaxed_in": "r²SCAN+rVV10", "starting_structure": "a guess, made by putting other elements into another crystal's structure, and relaxing or resizing it with learned potentials"}, "ground_state": {"method": "r²SCAN+rVV10", "program": "our DFT code", "energy_above_hull_meV_per_atom": 0, "magnetic_order": "none"}, "notes_on_the_results": {"notes": ["Part of Bi 6p lies far down, among the s bands, which pull its lower mark down to −8.9 eV, and can pull its centre too, which comes out at −3.37 eV, so neither is given as a value."]}, "run_times": {"this_property": ["Our DFT code, r²SCAN+rVV10 single point with density of states (6 atoms, 147 k-points, 900-point k-mesh for the density of states): 26 s on 16 vCPUs (Intel Xeon)."]}}